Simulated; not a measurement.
{"formula": "RuP4", "space_group": "P-1", "property": "an insulator's quasiparticle gap, as photoemission measures it", "method": {"name": "a repeat of G₀W₀, starting from the crystal as relaxed in r²SCAN", "program": "VASP 6.6.1", "settings": {"start": "r²SCAN"}, "as_run": ["G₀W₀ was repeated only on a coarser k-mesh and with the smaller bases, with no estimate of the repeat's own error. The corrections for finer meshes and for the largest basis are our DFT code's in both results, and are unchecked."], "by_quantity": ["band gap, least direct gap: G₀W₀ from r²SCAN"], "the_first_calculation_in_general": "One step of many-body perturbation theory corrects a starting functional's band edges for screened exchange and correlation. Excitons, phonons and spin–orbit coupling, which usually lower absorption edges, are left out. Started from r²SCAN it averaged 0.1 eV above 24 simple solids' measured gaps, and started from HSE06 0.3, scattering by 0.2. From r²SCAN, shallow filled d levels left gaps too narrow, by 1.4 eV in CuCl and 0.5 in ZnO, probably partly because our basis is incomplete. Our DFT code calculates the quasiparticle levels. Our own scripts extrapolate them in plane waves and k-points, interpolate the corrections onto the crystal's denser bands, and for heavy atoms may estimate spin–orbit coupling from its effect in r²SCAN."}, "caution": "Some of these results are doubtful; see the notes after them.", "values": {"band_gap_by_G₀W₀_from_r²SCAN_in_eV": 1.65, "least_direct_gap_by_G₀W₀_from_r²SCAN_in_eV": 1.83, "excess_of_the_least_direct_gap_over_the_band_gap_by_G₀W₀_from_r²SCAN_in_eV": 0.19}, "structure": {"cell": {"a": 4.732, "b": 7.17, "c": 7.548, "alpha": 111.1, "beta": 90.37, "gamma": 100.52}, "sites": [["Ru", "1a", 0, 0, 0], ["Ru", "2i", 0.0587, 0.6265, 0.3291], ["P", "2i", 0.1787, 0.1616, 0.7849], ["P", "2i", 0.2059, 0.7042, 0.8759], ["P", "2i", 0.273, 0.4272, 0.4508], ["P", "2i", 0.3409, 0.914, 0.5625], ["P", "2i", 0.3912, 0.1691, 0.2316], ["P", "2i", 0.4016, 0.6317, 0.0993]], "relaxed_in": "r²SCAN", "starting_structure": "a measured one from the Crystallography Open Database"}, "notes_on_the_results": {"notes": ["VASP repeated G₀W₀ from r²SCAN on the ground state's structure, with its own PAW files, on 2 k-points. A band edge lies off that mesh, so the two codes are taken to differ there as they do on it. VASP also repeated the runs that extrapolate the basis, up to a cutoff of 165 eV in the screening, on a coarse mesh. The corrections for finer meshes and higher cutoffs are our DFT code's.", "Band gap by G₀W₀: 1.65 eV with VASP's runs in place of those of our DFT code, against 1.63 from our DFT code alone. The least direct gap is 1.83 eV, against 1.81.", "G₀W₀ was repeated only on a coarser k-mesh and with the smaller bases, with no estimate of the repeat's own error. The corrections for finer meshes and for the largest basis are our DFT code's in both results, and are unchecked."]}, "run_times": {"this_calculation": ["VASP, G₀W₀@r²SCAN quasiparticle energies with their ground state, 3 runs (15 atoms, 2 k-points): from 2.3 min (592 bands, 100 eV screening cutoff) to 4.6 min (1,184 bands, 165 eV screening cutoff) on 16 vCPUs, summing to 9.5 min."]}}